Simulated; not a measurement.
{"series": "Quadrupole couplings: pairs of H in oxygen vacancies in amorphous In–Ga oxide (In:Ga = 2:1)", "what_changes": "the site", "about": "These values are gathered from the members' own records, and the series may have further members that aren't given here. A pair of members is compared in the methods that have both. The methods disagree on it if two put it in opposite orders, each by more than any stated margin, and it's otherwise too close to tell if one is within that margin. Signs are counted likewise. A percentage is null where the mean size is within the margin. Agreement between methods doesn't show that they're right.", "quantities": [{"quantity": "the size of ⁷¹Ga's C_Q at the nearest metal to an H on metal at charge 0, in MHz", "methods_and_checks": ["Plane-wave PAW DFT in VASP 6.6.1, with the potentials In_d, Ga_d_GW, Zn, O and H, at 450 eV, in a periodic amorphous cell of about 72 metal atoms, made self-consistent at the one k-point (¼, ¼, ¼). Each run begins with a rough one in PBEsol, which in a charged cell gives a BRMIX warning, as it starts from neutral atoms. Every run is a single point at a structure that r²SCAN relaxed in our DFT code, in a cell that a learned potential had quenched. A defect's structure is a minimum from a search about one site. It needn't be the lowest there, nor its charge the stable one. The cell has one defect for about 100 O, and a uniform background cancels any charge. Its O are matched to the perfect film's by the least movement, which also names any vacant site, and a distance from the defect is from the nearest of that site and its H. r²SCAN and LAK are meta-GGAs, and HSE06 is a screened hybrid. A quadrupole coupling, as NMR sees it, is C_Q = eQV_zz/h, where V_zz is the largest principal value in size of the electric field gradient at the nucleus, with the atoms at rest and no spin. η is that tensor's asymmetry, from 0 to 1, and near 1 the sign of C_Q means little. Q is 2.85783 for ²H, −25.58 for ¹⁷O, 772 for ¹¹⁵In, 107 for ⁷¹Ga and 122 for ⁶⁷Zn, in mb (Pyykkö, Mol. Phys. 116, 1328, 2018), the last good to 8%. The cores are frozen, so their polarisation is left out. The atoms described are any H, any hydroxyl's O, the nearest metal to any H on metal and, where electrons are trapped, the nearby metal or pair of metals whose spheres gain most s electrons in r²SCAN. Beside an H, those must also match the metals that hold the electrons in our DFT code. If that leaves no O or no metal, the most changed one is added, which is that within 4 Å whose 1s level the defect moves most, up or down. In, Ga and Zn count as bonded to O within 2.65, 2.35 and 2.5 Å, and to H within 2.45, 2.2 and 2.25, and H to O within 1.3. Against PySCF's r²SCAN with all electrons in 11 small molecules, the gradients at In, Ga and Zn were on average 10 to 12% too small with the usual potentials, and 2 to 4% with semicore ones, which free the next s and p shells. With either they were about 4% too small at O, and 3% too large at H. In four cells of amorphous InGaZnO₄, semicore potentials raised In's by 10%, Ga's by 9% and Zn's by 4%. No value here is corrected for that. In five defects' cells with the usual potentials, a cutoff of 600 eV or four k-points moved an element's in r²SCAN by under 1% on average. No larger cell was tried, and no second code has repeated a film. Against seven measured couplings of Zn, Ga and O in crystalline oxides and hydroxides, r²SCAN's median miss was 20%, which misses our bar of 15%, LAK's 20% and HSE06's 18%. r²SCAN's were 20 to 26% too small at three Ga, 43% at the one Zn, and up to 17% too large at three O. With semicore potentials, which we tried afterwards, its median miss was 18%. We found none at In or H, or in a film."], "members": [{"member": "cell 1, site 134, Ga 65 (4 O and 1 H)", "r²SCAN": 19.6, "LAK": 19.8, "HSE06": 20.0}, {"member": "cell 3, site 81, Ga 54 (3 O and 1 H)", "r²SCAN": 12.4, "LAK": 12.6, "HSE06": 13.0}, {"member": "cell 3, site 81, Ga 58 (3 O and 1 H)", "r²SCAN": 11.9, "LAK": 11.7, "HSE06": 12.0}, {"member": "cell 4, site 80, Ga 65 (3 O and 1 H)", "note": "Its form leaves a lasting rearrangement of the film. Its form relaxes to another structure in HSE06.", "r²SCAN": 14.1, "LAK": 14.1, "HSE06": 14.6}, {"member": "cell 5, site 160, Ga 51 (4 O and 1 H)", "r²SCAN": 35.3, "LAK": 35.4, "HSE06": 36.2}, {"member": "cell 5, site 160, Ga 64 (4 O and 1 H)", "r²SCAN": 15.3, "LAK": 15.4, "HSE06": 15.8}, {"member": "cell 7, site 164, Ga 58 (4 O and 1 H)", "r²SCAN": 6.9, "LAK": 7.1, "HSE06": 7.1}, {"member": "cell 7, site 164, Ga 62 (3 O and 1 H)", "r²SCAN": 28.0, "LAK": 28.0, "HSE06": 28.5}, {"member": "cell 8, site 99, Ga 62 (3 O and 1 H)", "note": "Its form leaves a lasting rearrangement of the film.", "r²SCAN": 23.5, "LAK": 23.5, "HSE06": 24.0}], "agreement": {"margin": 0.2, "all methods": {"on_each_member's_sign": {"agree": 9, "disagree": 0}, "on_each_pair's_order": {"agree": 36, "disagree": 0}}, "LAK against r²SCAN": {"on_each_member's_sign": {"agree": 9, "disagree": 0}, "on_each_pair's_order": {"agree": 36, "disagree": 0}, "mean_difference": 0.0667, "mean_absolute_difference_as_percent_of_the_mean_size": 0.6, "mean_absolute_difference_in_changes_between_members_as_percent_of_their_mean_size": 1.4}, "HSE06 against r²SCAN": {"on_each_member's_sign": {"agree": 9, "disagree": 0}, "on_each_pair's_order": {"agree": 36, "disagree": 0}, "mean_difference": 0.467, "mean_absolute_difference_as_percent_of_the_mean_size": 2.5, "mean_absolute_difference_in_changes_between_members_as_percent_of_their_mean_size": 2.4}}}, {"quantity": "the size of ²H's C_Q at an H on metal at charge +2, in MHz", "methods_and_checks": ["Plane-wave PAW DFT in VASP 6.6.1, with the potentials In_d, Ga_d_GW, Zn, O and H, at 450 eV, in a periodic amorphous cell of about 72 metal atoms, made self-consistent at the one k-point (¼, ¼, ¼). Each run begins with a rough one in PBEsol, which in a charged cell gives a BRMIX warning, as it starts from neutral atoms. Every run is a single point at a structure that r²SCAN relaxed in our DFT code, in a cell that a learned potential had quenched. A defect's structure is a minimum from a search about one site. It needn't be the lowest there, nor its charge the stable one. The cell has one defect for about 100 O, and a uniform background cancels any charge. Its O are matched to the perfect film's by the least movement, which also names any vacant site, and a distance from the defect is from the nearest of that site and its H. r²SCAN and LAK are meta-GGAs, and HSE06 is a screened hybrid. A quadrupole coupling, as NMR sees it, is C_Q = eQV_zz/h, where V_zz is the largest principal value in size of the electric field gradient at the nucleus, with the atoms at rest and no spin. η is that tensor's asymmetry, from 0 to 1, and near 1 the sign of C_Q means little. Q is 2.85783 for ²H, −25.58 for ¹⁷O, 772 for ¹¹⁵In, 107 for ⁷¹Ga and 122 for ⁶⁷Zn, in mb (Pyykkö, Mol. Phys. 116, 1328, 2018), the last good to 8%. The cores are frozen, so their polarisation is left out. The atoms described are any H, any hydroxyl's O, the nearest metal to any H on metal and, where electrons are trapped, the nearby metal or pair of metals whose spheres gain most s electrons in r²SCAN. Beside an H, those must also match the metals that hold the electrons in our DFT code. If that leaves no O or no metal, the most changed one is added, which is that within 4 Å whose 1s level the defect moves most, up or down. In, Ga and Zn count as bonded to O within 2.65, 2.35 and 2.5 Å, and to H within 2.45, 2.2 and 2.25, and H to O within 1.3. Against PySCF's r²SCAN with all electrons in 11 small molecules, the gradients at In, Ga and Zn were on average 10 to 12% too small with the usual potentials, and 2 to 4% with semicore ones, which free the next s and p shells. With either they were about 4% too small at O, and 3% too large at H. In four cells of amorphous InGaZnO₄, semicore potentials raised In's by 10%, Ga's by 9% and Zn's by 4%. No value here is corrected for that. In five defects' cells with the usual potentials, a cutoff of 600 eV or four k-points moved an element's in r²SCAN by under 1% on average. No larger cell was tried, and no second code has repeated a film. Against seven measured couplings of Zn, Ga and O in crystalline oxides and hydroxides, r²SCAN's median miss was 20%, which misses our bar of 15%, LAK's 20% and HSE06's 18%. r²SCAN's were 20 to 26% too small at three Ga, 43% at the one Zn, and up to 17% too large at three O. With semicore potentials, which we tried afterwards, its median miss was 18%. We found none at In or H, or in a film."], "members": [{"member": "cell 1, site 134, H 179 (In2)", "r²SCAN": 0.039, "LAK": 0.04, "HSE06": 0.04}, {"member": "cell 2, site 149, H 179 (In3)", "r²SCAN": 0.039, "LAK": 0.041, "HSE06": 0.041}, {"member": "cell 3, site 81, H 179 (Ga2)", "note": "Its form leaves a lasting rearrangement of the film.", "r²SCAN": 0.079, "LAK": 0.082, "HSE06": 0.081}, {"member": "cell 4, site 80, H 179 (In2Ga)", "r²SCAN": 0.045, "LAK": 0.047, "HSE06": 0.047}, {"member": "cell 5, site 160, H 179 (Ga2)", "note": "Its form leaves a lasting rearrangement of the film.", "r²SCAN": 0.073, "LAK": 0.075, "HSE06": 0.076}, {"member": "cell 6, site 78, H 179 (In2)", "r²SCAN": 0.031, "LAK": 0.033, "HSE06": 0.032}, {"member": "cell 7, site 164, H 179 (Ga)", "r²SCAN": 0.071, "LAK": 0.074, "HSE06": 0.072}, {"member": "cell 8, site 99, H 179 (In2Ga)", "r²SCAN": 0.055, "LAK": 0.057, "HSE06": 0.056}], "agreement": {"margin": 0.002, "all methods": {"on_each_member's_sign": {"agree": 8, "disagree": 0}, "on_each_pair's_order": {"agree": 26, "disagree": 0, "too_close_to_tell": 2}}, "LAK against r²SCAN": {"on_each_member's_sign": {"agree": 8, "disagree": 0}, "on_each_pair's_order": {"agree": 26, "disagree": 0, "too_close_to_tell": 2}, "mean_difference": 0.00213, "mean_absolute_difference_as_percent_of_the_mean_size": 3.9, "mean_absolute_difference_in_changes_between_members_as_percent_of_their_mean_size": 3.1}, "HSE06 against r²SCAN": {"on_each_member's_sign": {"agree": 8, "disagree": 0}, "on_each_pair's_order": {"agree": 26, "disagree": 0, "too_close_to_tell": 2}, "mean_difference": 0.00163, "mean_absolute_difference_as_percent_of_the_mean_size": 3.0, "mean_absolute_difference_in_changes_between_members_as_percent_of_their_mean_size": 3.8}}}, {"quantity": "the size of ²H's C_Q at an H on metal at charge 0, in MHz", "methods_and_checks": ["Plane-wave PAW DFT in VASP 6.6.1, with the potentials In_d, Ga_d_GW, Zn, O and H, at 450 eV, in a periodic amorphous cell of about 72 metal atoms, made self-consistent at the one k-point (¼, ¼, ¼). Each run begins with a rough one in PBEsol, which in a charged cell gives a BRMIX warning, as it starts from neutral atoms. Every run is a single point at a structure that r²SCAN relaxed in our DFT code, in a cell that a learned potential had quenched. A defect's structure is a minimum from a search about one site. It needn't be the lowest there, nor its charge the stable one. The cell has one defect for about 100 O, and a uniform background cancels any charge. Its O are matched to the perfect film's by the least movement, which also names any vacant site, and a distance from the defect is from the nearest of that site and its H. r²SCAN and LAK are meta-GGAs, and HSE06 is a screened hybrid. A quadrupole coupling, as NMR sees it, is C_Q = eQV_zz/h, where V_zz is the largest principal value in size of the electric field gradient at the nucleus, with the atoms at rest and no spin. η is that tensor's asymmetry, from 0 to 1, and near 1 the sign of C_Q means little. Q is 2.85783 for ²H, −25.58 for ¹⁷O, 772 for ¹¹⁵In, 107 for ⁷¹Ga and 122 for ⁶⁷Zn, in mb (Pyykkö, Mol. Phys. 116, 1328, 2018), the last good to 8%. The cores are frozen, so their polarisation is left out. The atoms described are any H, any hydroxyl's O, the nearest metal to any H on metal and, where electrons are trapped, the nearby metal or pair of metals whose spheres gain most s electrons in r²SCAN. Beside an H, those must also match the metals that hold the electrons in our DFT code. If that leaves no O or no metal, the most changed one is added, which is that within 4 Å whose 1s level the defect moves most, up or down. In, Ga and Zn count as bonded to O within 2.65, 2.35 and 2.5 Å, and to H within 2.45, 2.2 and 2.25, and H to O within 1.3. Against PySCF's r²SCAN with all electrons in 11 small molecules, the gradients at In, Ga and Zn were on average 10 to 12% too small with the usual potentials, and 2 to 4% with semicore ones, which free the next s and p shells. With either they were about 4% too small at O, and 3% too large at H. In four cells of amorphous InGaZnO₄, semicore potentials raised In's by 10%, Ga's by 9% and Zn's by 4%. No value here is corrected for that. In five defects' cells with the usual potentials, a cutoff of 600 eV or four k-points moved an element's in r²SCAN by under 1% on average. No larger cell was tried, and no second code has repeated a film. Against seven measured couplings of Zn, Ga and O in crystalline oxides and hydroxides, r²SCAN's median miss was 20%, which misses our bar of 15%, LAK's 20% and HSE06's 18%. r²SCAN's were 20 to 26% too small at three Ga, 43% at the one Zn, and up to 17% too large at three O. With semicore potentials, which we tried afterwards, its median miss was 18%. We found none at In or H, or in a film."], "members": [{"member": "cell 1, site 134, H 179 (InGa)", "r²SCAN": 0.054, "LAK": 0.057, "HSE06": 0.056}, {"member": "cell 1, site 134, H 180 (In2)", "r²SCAN": 0.042, "LAK": 0.044, "HSE06": 0.044}, {"member": "cell 2, site 149, H 179 (In2)", "r²SCAN": 0.036, "LAK": 0.037, "HSE06": 0.037}, {"member": "cell 2, site 149, H 180 (In3)", "r²SCAN": 0.03, "LAK": 0.031, "HSE06": 0.031}, {"member": "cell 3, site 81, H 179 (InGa)", "r²SCAN": 0.08, "LAK": 0.083, "HSE06": 0.081}, {"member": "cell 3, site 81, H 180 (InGa)", "r²SCAN": 0.072, "LAK": 0.075, "HSE06": 0.074}, {"member": "cell 4, site 80, H 179 (In)", "note": "Its form leaves a lasting rearrangement of the film. Its form relaxes to another structure in HSE06.", "r²SCAN": 0.057, "LAK": 0.06, "HSE06": 0.057}, {"member": "cell 4, site 80, H 180 (InGa)", "note": "Its form leaves a lasting rearrangement of the film. Its form relaxes to another structure in HSE06.", "r²SCAN": 0.065, "LAK": 0.068, "HSE06": 0.067}, {"member": "cell 5, site 160, H 179 (Ga)", "r²SCAN": 0.076, "LAK": 0.079, "HSE06": 0.077}, {"member": "cell 5, site 160, H 180 (InGa)", "r²SCAN": 0.072, "LAK": 0.075, "HSE06": 0.075}, {"member": "cell 6, site 78, H 179 (In2)", "r²SCAN": 0.035, "LAK": 0.036, "HSE06": 0.036}, {"member": "cell 6, site 78, H 180 (In2)", "r²SCAN": 0.037, "LAK": 0.039, "HSE06": 0.038}, {"member": "cell 7, site 164, H 179 (InGa)", "r²SCAN": 0.089, "LAK": 0.093, "HSE06": 0.09}, {"member": "cell 7, site 164, H 180 (InGa)", "r²SCAN": 0.047, "LAK": 0.049, "HSE06": 0.049}, {"member": "cell 8, site 99, H 179 (InGa)", "note": "Its form leaves a lasting rearrangement of the film.", "r²SCAN": 0.084, "LAK": 0.087, "HSE06": 0.084}, {"member": "cell 8, site 99, H 180 (In2)", "note": "Its form leaves a lasting rearrangement of the film.", "r²SCAN": 0.063, "LAK": 0.065, "HSE06": 0.064}], "agreement": {"margin": 0.002, "all methods": {"on_each_member's_sign": {"agree": 16, "disagree": 0}, "on_each_pair's_order": {"agree": 113, "disagree": 0, "too_close_to_tell": 7}}, "LAK against r²SCAN": {"on_each_member's_sign": {"agree": 16, "disagree": 0}, "on_each_pair's_order": {"agree": 115, "disagree": 0, "too_close_to_tell": 5}, "mean_difference": 0.00244, "mean_absolute_difference_as_percent_of_the_mean_size": 4.2, "mean_absolute_difference_in_changes_between_members_as_percent_of_their_mean_size": 4.3}, "HSE06 against r²SCAN": {"on_each_member's_sign": {"agree": 16, "disagree": 0}, "on_each_pair's_order": {"agree": 113, "disagree": 0, "too_close_to_tell": 7}, "mean_difference": 0.00131, "mean_absolute_difference_as_percent_of_the_mean_size": 2.2, "mean_absolute_difference_in_changes_between_members_as_percent_of_their_mean_size": 3.8}}}, {"quantity": "the size of ²H's C_Q at a hydroxyl's H at charge +2, in MHz", "methods_and_checks": ["Plane-wave PAW DFT in VASP 6.6.1, with the potentials In_d, Ga_d_GW, Zn, O and H, at 450 eV, in a periodic amorphous cell of about 72 metal atoms, made self-consistent at the one k-point (¼, ¼, ¼). Each run begins with a rough one in PBEsol, which in a charged cell gives a BRMIX warning, as it starts from neutral atoms. Every run is a single point at a structure that r²SCAN relaxed in our DFT code, in a cell that a learned potential had quenched. A defect's structure is a minimum from a search about one site. It needn't be the lowest there, nor its charge the stable one. The cell has one defect for about 100 O, and a uniform background cancels any charge. Its O are matched to the perfect film's by the least movement, which also names any vacant site, and a distance from the defect is from the nearest of that site and its H. r²SCAN and LAK are meta-GGAs, and HSE06 is a screened hybrid. A quadrupole coupling, as NMR sees it, is C_Q = eQV_zz/h, where V_zz is the largest principal value in size of the electric field gradient at the nucleus, with the atoms at rest and no spin. η is that tensor's asymmetry, from 0 to 1, and near 1 the sign of C_Q means little. Q is 2.85783 for ²H, −25.58 for ¹⁷O, 772 for ¹¹⁵In, 107 for ⁷¹Ga and 122 for ⁶⁷Zn, in mb (Pyykkö, Mol. Phys. 116, 1328, 2018), the last good to 8%. The cores are frozen, so their polarisation is left out. The atoms described are any H, any hydroxyl's O, the nearest metal to any H on metal and, where electrons are trapped, the nearby metal or pair of metals whose spheres gain most s electrons in r²SCAN. Beside an H, those must also match the metals that hold the electrons in our DFT code. If that leaves no O or no metal, the most changed one is added, which is that within 4 Å whose 1s level the defect moves most, up or down. In, Ga and Zn count as bonded to O within 2.65, 2.35 and 2.5 Å, and to H within 2.45, 2.2 and 2.25, and H to O within 1.3. Against PySCF's r²SCAN with all electrons in 11 small molecules, the gradients at In, Ga and Zn were on average 10 to 12% too small with the usual potentials, and 2 to 4% with semicore ones, which free the next s and p shells. With either they were about 4% too small at O, and 3% too large at H. In four cells of amorphous InGaZnO₄, semicore potentials raised In's by 10%, Ga's by 9% and Zn's by 4%. No value here is corrected for that. In five defects' cells with the usual potentials, a cutoff of 600 eV or four k-points moved an element's in r²SCAN by under 1% on average. No larger cell was tried, and no second code has repeated a film. Against seven measured couplings of Zn, Ga and O in crystalline oxides and hydroxides, r²SCAN's median miss was 20%, which misses our bar of 15%, LAK's 20% and HSE06's 18%. r²SCAN's were 20 to 26% too small at three Ga, 43% at the one Zn, and up to 17% too large at three O. With semicore potentials, which we tried afterwards, its median miss was 18%. We found none at In or H, or in a film."], "members": [{"member": "cell 1, site 134, H 180 (In2)", "r²SCAN": 0.142, "LAK": 0.138, "HSE06": 0.142}, {"member": "cell 2, site 149, H 180 (In3)", "r²SCAN": 0.168, "LAK": 0.164, "HSE06": 0.169}, {"member": "cell 3, site 81, H 180 (InGa)", "note": "Its form leaves a lasting rearrangement of the film.", "r²SCAN": 0.165, "LAK": 0.162, "HSE06": 0.165}, {"member": "cell 4, site 80, H 180 (In2Ga)", "r²SCAN": 0.302, "LAK": 0.303, "HSE06": 0.304}, {"member": "cell 5, site 160, H 180 (Ga2)", "note": "Its form leaves a lasting rearrangement of the film.", "r²SCAN": 0.157, "LAK": 0.152, "HSE06": 0.157}, {"member": "cell 6, site 78, H 180 (In2Ga)", "r²SCAN": 0.26, "LAK": 0.26, "HSE06": 0.263}, {"member": "cell 7, site 164, H 180 (In3)", "r²SCAN": 0.271, "LAK": 0.271, "HSE06": 0.273}, {"member": "cell 8, site 99, H 180 (In2)", "r²SCAN": 0.242, "LAK": 0.241, "HSE06": 0.243}], "agreement": {"margin": 0.002, "all methods": {"on_each_member's_sign": {"agree": 8, "disagree": 0}, "on_each_pair's_order": {"agree": 27, "disagree": 0, "too_close_to_tell": 1}}, "LAK against r²SCAN": {"on_each_member's_sign": {"agree": 8, "disagree": 0}, "on_each_pair's_order": {"agree": 27, "disagree": 0, "too_close_to_tell": 1}, "mean_difference": -0.002, "mean_absolute_difference_as_percent_of_the_mean_size": 1.1, "mean_absolute_difference_in_changes_between_members_as_percent_of_their_mean_size": 3.7}, "HSE06 against r²SCAN": {"on_each_member's_sign": {"agree": 8, "disagree": 0}, "on_each_pair's_order": {"agree": 28, "disagree": 0}, "mean_difference": 0.00113, "mean_absolute_difference_as_percent_of_the_mean_size": 0.5, "mean_absolute_difference_in_changes_between_members_as_percent_of_their_mean_size": 1.8}}}, {"quantity": "the size of ¹¹⁵In's C_Q at the nearest metal to an H on metal at charge +2, in MHz", "methods_and_checks": ["Plane-wave PAW DFT in VASP 6.6.1, with the potentials In_d, Ga_d_GW, Zn, O and H, at 450 eV, in a periodic amorphous cell of about 72 metal atoms, made self-consistent at the one k-point (¼, ¼, ¼). Each run begins with a rough one in PBEsol, which in a charged cell gives a BRMIX warning, as it starts from neutral atoms. Every run is a single point at a structure that r²SCAN relaxed in our DFT code, in a cell that a learned potential had quenched. A defect's structure is a minimum from a search about one site. It needn't be the lowest there, nor its charge the stable one. The cell has one defect for about 100 O, and a uniform background cancels any charge. Its O are matched to the perfect film's by the least movement, which also names any vacant site, and a distance from the defect is from the nearest of that site and its H. r²SCAN and LAK are meta-GGAs, and HSE06 is a screened hybrid. A quadrupole coupling, as NMR sees it, is C_Q = eQV_zz/h, where V_zz is the largest principal value in size of the electric field gradient at the nucleus, with the atoms at rest and no spin. η is that tensor's asymmetry, from 0 to 1, and near 1 the sign of C_Q means little. Q is 2.85783 for ²H, −25.58 for ¹⁷O, 772 for ¹¹⁵In, 107 for ⁷¹Ga and 122 for ⁶⁷Zn, in mb (Pyykkö, Mol. Phys. 116, 1328, 2018), the last good to 8%. The cores are frozen, so their polarisation is left out. The atoms described are any H, any hydroxyl's O, the nearest metal to any H on metal and, where electrons are trapped, the nearby metal or pair of metals whose spheres gain most s electrons in r²SCAN. Beside an H, those must also match the metals that hold the electrons in our DFT code. If that leaves no O or no metal, the most changed one is added, which is that within 4 Å whose 1s level the defect moves most, up or down. In, Ga and Zn count as bonded to O within 2.65, 2.35 and 2.5 Å, and to H within 2.45, 2.2 and 2.25, and H to O within 1.3. Against PySCF's r²SCAN with all electrons in 11 small molecules, the gradients at In, Ga and Zn were on average 10 to 12% too small with the usual potentials, and 2 to 4% with semicore ones, which free the next s and p shells. With either they were about 4% too small at O, and 3% too large at H. In four cells of amorphous InGaZnO₄, semicore potentials raised In's by 10%, Ga's by 9% and Zn's by 4%. No value here is corrected for that. In five defects' cells with the usual potentials, a cutoff of 600 eV or four k-points moved an element's in r²SCAN by under 1% on average. No larger cell was tried, and no second code has repeated a film. Against seven measured couplings of Zn, Ga and O in crystalline oxides and hydroxides, r²SCAN's median miss was 20%, which misses our bar of 15%, LAK's 20% and HSE06's 18%. r²SCAN's were 20 to 26% too small at three Ga, 43% at the one Zn, and up to 17% too large at three O. With semicore potentials, which we tried afterwards, its median miss was 18%. We found none at In or H, or in a film."], "members": [{"member": "cell 1, site 134, In 44 (5 O and 1 H)", "r²SCAN": 243.0, "LAK": 241.0, "HSE06": 253.0}, {"member": "cell 2, site 149, In 5 (5 O and 1 H)", "r²SCAN": 77.0, "LAK": 77.0, "HSE06": 81.0}, {"member": "cell 6, site 78, In 9 (5 O and 1 H)", "r²SCAN": 81.0, "LAK": 82.0, "HSE06": 83.0}], "agreement": {"margin": 2.0, "all methods": {"on_each_member's_sign": {"agree": 3, "disagree": 0}, "on_each_pair's_order": {"agree": 2, "disagree": 0, "too_close_to_tell": 1}}, "LAK against r²SCAN": {"on_each_member's_sign": {"agree": 3, "disagree": 0}, "on_each_pair's_order": {"agree": 3, "disagree": 0}, "mean_difference": -0.333, "mean_absolute_difference_as_percent_of_the_mean_size": 0.7, "mean_absolute_difference_in_changes_between_members_as_percent_of_their_mean_size": 1.8}, "HSE06 against r²SCAN": {"on_each_member's_sign": {"agree": 3, "disagree": 0}, "on_each_pair's_order": {"agree": 2, "disagree": 0, "too_close_to_tell": 1}, "mean_difference": 5.33, "mean_absolute_difference_as_percent_of_the_mean_size": 4.0, "mean_absolute_difference_in_changes_between_members_as_percent_of_their_mean_size": 4.8}}}, {"quantity": "the size of ¹¹⁵In's C_Q at the nearest metal to an H on metal at charge 0, in MHz", "methods_and_checks": ["Plane-wave PAW DFT in VASP 6.6.1, with the potentials In_d, Ga_d_GW, Zn, O and H, at 450 eV, in a periodic amorphous cell of about 72 metal atoms, made self-consistent at the one k-point (¼, ¼, ¼). Each run begins with a rough one in PBEsol, which in a charged cell gives a BRMIX warning, as it starts from neutral atoms. Every run is a single point at a structure that r²SCAN relaxed in our DFT code, in a cell that a learned potential had quenched. A defect's structure is a minimum from a search about one site. It needn't be the lowest there, nor its charge the stable one. The cell has one defect for about 100 O, and a uniform background cancels any charge. Its O are matched to the perfect film's by the least movement, which also names any vacant site, and a distance from the defect is from the nearest of that site and its H. r²SCAN and LAK are meta-GGAs, and HSE06 is a screened hybrid. A quadrupole coupling, as NMR sees it, is C_Q = eQV_zz/h, where V_zz is the largest principal value in size of the electric field gradient at the nucleus, with the atoms at rest and no spin. η is that tensor's asymmetry, from 0 to 1, and near 1 the sign of C_Q means little. Q is 2.85783 for ²H, −25.58 for ¹⁷O, 772 for ¹¹⁵In, 107 for ⁷¹Ga and 122 for ⁶⁷Zn, in mb (Pyykkö, Mol. Phys. 116, 1328, 2018), the last good to 8%. The cores are frozen, so their polarisation is left out. The atoms described are any H, any hydroxyl's O, the nearest metal to any H on metal and, where electrons are trapped, the nearby metal or pair of metals whose spheres gain most s electrons in r²SCAN. Beside an H, those must also match the metals that hold the electrons in our DFT code. If that leaves no O or no metal, the most changed one is added, which is that within 4 Å whose 1s level the defect moves most, up or down. In, Ga and Zn count as bonded to O within 2.65, 2.35 and 2.5 Å, and to H within 2.45, 2.2 and 2.25, and H to O within 1.3. Against PySCF's r²SCAN with all electrons in 11 small molecules, the gradients at In, Ga and Zn were on average 10 to 12% too small with the usual potentials, and 2 to 4% with semicore ones, which free the next s and p shells. With either they were about 4% too small at O, and 3% too large at H. In four cells of amorphous InGaZnO₄, semicore potentials raised In's by 10%, Ga's by 9% and Zn's by 4%. No value here is corrected for that. In five defects' cells with the usual potentials, a cutoff of 600 eV or four k-points moved an element's in r²SCAN by under 1% on average. No larger cell was tried, and no second code has repeated a film. Against seven measured couplings of Zn, Ga and O in crystalline oxides and hydroxides, r²SCAN's median miss was 20%, which misses our bar of 15%, LAK's 20% and HSE06's 18%. r²SCAN's were 20 to 26% too small at three Ga, 43% at the one Zn, and up to 17% too large at three O. With semicore potentials, which we tried afterwards, its median miss was 18%. We found none at In or H, or in a film."], "members": [{"member": "cell 1, site 134, In 47 (5 O and 1 H)", "r²SCAN": 111.0, "LAK": 111.0, "HSE06": 120.0}, {"member": "cell 2, site 149, In 32 (5 O and 1 H)", "r²SCAN": 218.0, "LAK": 216.0, "HSE06": 230.0}, {"member": "cell 2, site 149, In 5 (5 O and 1 H)", "r²SCAN": 132.0, "LAK": 132.0, "HSE06": 138.0}, {"member": "cell 4, site 80, In 33 (4 O and 1 H)", "note": "Its form leaves a lasting rearrangement of the film. Its form relaxes to another structure in HSE06.", "r²SCAN": 422.0, "LAK": 416.0, "HSE06": 439.0}, {"member": "cell 6, site 78, In 24 (4 O and 1 H)", "r²SCAN": 144.0, "LAK": 142.0, "HSE06": 149.0}, {"member": "cell 6, site 78, In 9 (5 O and 1 H)", "r²SCAN": 141.0, "LAK": 142.0, "HSE06": 147.0}, {"member": "cell 8, site 99, In 27 (4 O and 1 H)", "note": "Its form leaves a lasting rearrangement of the film.", "r²SCAN": 166.0, "LAK": 167.0, "HSE06": 171.0}], "agreement": {"margin": 2.0, "all methods": {"on_each_member's_sign": {"agree": 7, "disagree": 0}, "on_each_pair's_order": {"agree": 20, "disagree": 0, "too_close_to_tell": 1}}, "LAK against r²SCAN": {"on_each_member's_sign": {"agree": 7, "disagree": 0}, "on_each_pair's_order": {"agree": 20, "disagree": 0, "too_close_to_tell": 1}, "mean_difference": -1.14, "mean_absolute_difference_as_percent_of_the_mean_size": 0.9, "mean_absolute_difference_in_changes_between_members_as_percent_of_their_mean_size": 2.6}, "HSE06 against r²SCAN": {"on_each_member's_sign": {"agree": 7, "disagree": 0}, "on_each_pair's_order": {"agree": 20, "disagree": 0, "too_close_to_tell": 1}, "mean_difference": 8.57, "mean_absolute_difference_as_percent_of_the_mean_size": 4.5, "mean_absolute_difference_in_changes_between_members_as_percent_of_their_mean_size": 4.7}}}, {"quantity": "the size of ¹⁷O's C_Q at a hydroxyl's O at charge +2, in MHz", "methods_and_checks": ["Plane-wave PAW DFT in VASP 6.6.1, with the potentials In_d, Ga_d_GW, Zn, O and H, at 450 eV, in a periodic amorphous cell of about 72 metal atoms, made self-consistent at the one k-point (¼, ¼, ¼). Each run begins with a rough one in PBEsol, which in a charged cell gives a BRMIX warning, as it starts from neutral atoms. Every run is a single point at a structure that r²SCAN relaxed in our DFT code, in a cell that a learned potential had quenched. A defect's structure is a minimum from a search about one site. It needn't be the lowest there, nor its charge the stable one. The cell has one defect for about 100 O, and a uniform background cancels any charge. Its O are matched to the perfect film's by the least movement, which also names any vacant site, and a distance from the defect is from the nearest of that site and its H. r²SCAN and LAK are meta-GGAs, and HSE06 is a screened hybrid. A quadrupole coupling, as NMR sees it, is C_Q = eQV_zz/h, where V_zz is the largest principal value in size of the electric field gradient at the nucleus, with the atoms at rest and no spin. η is that tensor's asymmetry, from 0 to 1, and near 1 the sign of C_Q means little. Q is 2.85783 for ²H, −25.58 for ¹⁷O, 772 for ¹¹⁵In, 107 for ⁷¹Ga and 122 for ⁶⁷Zn, in mb (Pyykkö, Mol. Phys. 116, 1328, 2018), the last good to 8%. The cores are frozen, so their polarisation is left out. The atoms described are any H, any hydroxyl's O, the nearest metal to any H on metal and, where electrons are trapped, the nearby metal or pair of metals whose spheres gain most s electrons in r²SCAN. Beside an H, those must also match the metals that hold the electrons in our DFT code. If that leaves no O or no metal, the most changed one is added, which is that within 4 Å whose 1s level the defect moves most, up or down. In, Ga and Zn count as bonded to O within 2.65, 2.35 and 2.5 Å, and to H within 2.45, 2.2 and 2.25, and H to O within 1.3. Against PySCF's r²SCAN with all electrons in 11 small molecules, the gradients at In, Ga and Zn were on average 10 to 12% too small with the usual potentials, and 2 to 4% with semicore ones, which free the next s and p shells. With either they were about 4% too small at O, and 3% too large at H. In four cells of amorphous InGaZnO₄, semicore potentials raised In's by 10%, Ga's by 9% and Zn's by 4%. No value here is corrected for that. In five defects' cells with the usual potentials, a cutoff of 600 eV or four k-points moved an element's in r²SCAN by under 1% on average. No larger cell was tried, and no second code has repeated a film. Against seven measured couplings of Zn, Ga and O in crystalline oxides and hydroxides, r²SCAN's median miss was 20%, which misses our bar of 15%, LAK's 20% and HSE06's 18%. r²SCAN's were 20 to 26% too small at three Ga, 43% at the one Zn, and up to 17% too large at three O. With semicore potentials, which we tried afterwards, its median miss was 18%. We found none at In or H, or in a film."], "members": [{"member": "cell 1, site 134, O 126 (In2)", "r²SCAN": 5.56, "LAK": 5.39, "HSE06": 5.73}, {"member": "cell 2, site 149, O 96 (In3)", "r²SCAN": 3.33, "LAK": 3.69, "HSE06": 3.27}, {"member": "cell 3, site 81, O 88 (InGa)", "note": "Its form leaves a lasting rearrangement of the film.", "r²SCAN": 5.91, "LAK": 5.7, "HSE06": 6.09}, {"member": "cell 4, site 80, O 81 (In2Ga)", "r²SCAN": 6.54, "LAK": 6.89, "HSE06": 6.47}, {"member": "cell 5, site 160, O 168 (Ga2)", "note": "Its form leaves a lasting rearrangement of the film.", "r²SCAN": 5.49, "LAK": 5.38, "HSE06": 5.62}, {"member": "cell 6, site 78, O 159 (In2Ga)", "r²SCAN": 5.26, "LAK": 5.6, "HSE06": 5.22}, {"member": "cell 7, site 164, O 153 (In3)", "r²SCAN": 5.56, "LAK": 5.97, "HSE06": 5.45}, {"member": "cell 8, site 99, O 127 (In2)", "r²SCAN": 6.26, "LAK": 6.1, "HSE06": 6.44}], "agreement": {"margin": 0.02, "all methods": {"on_each_member's_sign": {"agree": 8, "disagree": 0}, "on_each_pair's_order": {"agree": 22, "disagree": 5, "too_close_to_tell": 1}}, "LAK against r²SCAN": {"on_each_member's_sign": {"agree": 8, "disagree": 0}, "on_each_pair's_order": {"agree": 23, "disagree": 3, "too_close_to_tell": 2}, "mean_difference": 0.101, "mean_absolute_difference_as_percent_of_the_mean_size": 4.8, "mean_absolute_difference_in_changes_between_members_as_percent_of_their_mean_size": 31.2}, "HSE06 against r²SCAN": {"on_each_member's_sign": {"agree": 8, "disagree": 0}, "on_each_pair's_order": {"agree": 26, "disagree": 1, "too_close_to_tell": 1}, "mean_difference": 0.0475, "mean_absolute_difference_as_percent_of_the_mean_size": 2.1, "mean_absolute_difference_in_changes_between_members_as_percent_of_their_mean_size": 14.4}}}, {"quantity": "the size of ¹⁷O's C_Q at the most changed O within 4 Å at charge 0, in MHz", "methods_and_checks": ["Plane-wave PAW DFT in VASP 6.6.1, with the potentials In_d, Ga_d_GW, Zn, O and H, at 450 eV, in a periodic amorphous cell of about 72 metal atoms, made self-consistent at the one k-point (¼, ¼, ¼). Each run begins with a rough one in PBEsol, which in a charged cell gives a BRMIX warning, as it starts from neutral atoms. Every run is a single point at a structure that r²SCAN relaxed in our DFT code, in a cell that a learned potential had quenched. A defect's structure is a minimum from a search about one site. It needn't be the lowest there, nor its charge the stable one. The cell has one defect for about 100 O, and a uniform background cancels any charge. Its O are matched to the perfect film's by the least movement, which also names any vacant site, and a distance from the defect is from the nearest of that site and its H. r²SCAN and LAK are meta-GGAs, and HSE06 is a screened hybrid. A quadrupole coupling, as NMR sees it, is C_Q = eQV_zz/h, where V_zz is the largest principal value in size of the electric field gradient at the nucleus, with the atoms at rest and no spin. η is that tensor's asymmetry, from 0 to 1, and near 1 the sign of C_Q means little. Q is 2.85783 for ²H, −25.58 for ¹⁷O, 772 for ¹¹⁵In, 107 for ⁷¹Ga and 122 for ⁶⁷Zn, in mb (Pyykkö, Mol. Phys. 116, 1328, 2018), the last good to 8%. The cores are frozen, so their polarisation is left out. The atoms described are any H, any hydroxyl's O, the nearest metal to any H on metal and, where electrons are trapped, the nearby metal or pair of metals whose spheres gain most s electrons in r²SCAN. Beside an H, those must also match the metals that hold the electrons in our DFT code. If that leaves no O or no metal, the most changed one is added, which is that within 4 Å whose 1s level the defect moves most, up or down. In, Ga and Zn count as bonded to O within 2.65, 2.35 and 2.5 Å, and to H within 2.45, 2.2 and 2.25, and H to O within 1.3. Against PySCF's r²SCAN with all electrons in 11 small molecules, the gradients at In, Ga and Zn were on average 10 to 12% too small with the usual potentials, and 2 to 4% with semicore ones, which free the next s and p shells. With either they were about 4% too small at O, and 3% too large at H. In four cells of amorphous InGaZnO₄, semicore potentials raised In's by 10%, Ga's by 9% and Zn's by 4%. No value here is corrected for that. In five defects' cells with the usual potentials, a cutoff of 600 eV or four k-points moved an element's in r²SCAN by under 1% on average. No larger cell was tried, and no second code has repeated a film. Against seven measured couplings of Zn, Ga and O in crystalline oxides and hydroxides, r²SCAN's median miss was 20%, which misses our bar of 15%, LAK's 20% and HSE06's 18%. r²SCAN's were 20 to 26% too small at three Ga, 43% at the one Zn, and up to 17% too large at three O. With semicore potentials, which we tried afterwards, its median miss was 18%. We found none at In or H, or in a film."], "members": [{"member": "cell 1, site 134, O 81 (In2Ga2)", "r²SCAN": 1.59, "LAK": 1.58, "HSE06": 1.67}, {"member": "cell 2, site 149, O 96 (In4)", "r²SCAN": 3.89, "LAK": 3.67, "HSE06": 4.08}, {"member": "cell 3, site 81, O 113 (In2Ga)", "r²SCAN": 5.27, "LAK": 4.81, "HSE06": 5.56}, {"member": "cell 4, site 80, O 107 (In2Ga)", "note": "Its form leaves a lasting rearrangement of the film. Its form relaxes to another structure in HSE06.", "r²SCAN": 4.31, "LAK": 4.04, "HSE06": 4.52}, {"member": "cell 5, site 160, O 158 (InGa2)", "r²SCAN": 5.56, "LAK": 5.25, "HSE06": 5.74}, {"member": "cell 6, site 78, O 100 (In4)", "r²SCAN": 3.1, "LAK": 3.0, "HSE06": 3.24}, {"member": "cell 7, site 164, O 132 (In4)", "r²SCAN": 2.51, "LAK": 2.31, "HSE06": 2.66}, {"member": "cell 8, site 99, O 122 (In4)", "note": "Its form leaves a lasting rearrangement of the film.", "r²SCAN": 2.07, "LAK": 1.98, "HSE06": 2.16}], "agreement": {"margin": 0.02, "all methods": {"on_each_member's_sign": {"agree": 8, "disagree": 0}, "on_each_pair's_order": {"agree": 28, "disagree": 0}}, "LAK against r²SCAN": {"on_each_member's_sign": {"agree": 8, "disagree": 0}, "on_each_pair's_order": {"agree": 28, "disagree": 0}, "mean_difference": -0.207, "mean_absolute_difference_as_percent_of_the_mean_size": 5.9, "mean_absolute_difference_in_changes_between_members_as_percent_of_their_mean_size": 9.6}, "HSE06 against r²SCAN": {"on_each_member's_sign": {"agree": 8, "disagree": 0}, "on_each_pair's_order": {"agree": 28, "disagree": 0}, "mean_difference": 0.166, "mean_absolute_difference_as_percent_of_the_mean_size": 4.7, "mean_absolute_difference_in_changes_between_members_as_percent_of_their_mean_size": 4.5}}}, {"quantity": "the size of ⁷¹Ga's C_Q at the nearest metal to an H on metal at charge +2, in MHz", "methods_and_checks": ["Plane-wave PAW DFT in VASP 6.6.1, with the potentials In_d, Ga_d_GW, Zn, O and H, at 450 eV, in a periodic amorphous cell of about 72 metal atoms, made self-consistent at the one k-point (¼, ¼, ¼). Each run begins with a rough one in PBEsol, which in a charged cell gives a BRMIX warning, as it starts from neutral atoms. Every run is a single point at a structure that r²SCAN relaxed in our DFT code, in a cell that a learned potential had quenched. A defect's structure is a minimum from a search about one site. It needn't be the lowest there, nor its charge the stable one. The cell has one defect for about 100 O, and a uniform background cancels any charge. Its O are matched to the perfect film's by the least movement, which also names any vacant site, and a distance from the defect is from the nearest of that site and its H. r²SCAN and LAK are meta-GGAs, and HSE06 is a screened hybrid. A quadrupole coupling, as NMR sees it, is C_Q = eQV_zz/h, where V_zz is the largest principal value in size of the electric field gradient at the nucleus, with the atoms at rest and no spin. η is that tensor's asymmetry, from 0 to 1, and near 1 the sign of C_Q means little. Q is 2.85783 for ²H, −25.58 for ¹⁷O, 772 for ¹¹⁵In, 107 for ⁷¹Ga and 122 for ⁶⁷Zn, in mb (Pyykkö, Mol. Phys. 116, 1328, 2018), the last good to 8%. The cores are frozen, so their polarisation is left out. The atoms described are any H, any hydroxyl's O, the nearest metal to any H on metal and, where electrons are trapped, the nearby metal or pair of metals whose spheres gain most s electrons in r²SCAN. Beside an H, those must also match the metals that hold the electrons in our DFT code. If that leaves no O or no metal, the most changed one is added, which is that within 4 Å whose 1s level the defect moves most, up or down. In, Ga and Zn count as bonded to O within 2.65, 2.35 and 2.5 Å, and to H within 2.45, 2.2 and 2.25, and H to O within 1.3. Against PySCF's r²SCAN with all electrons in 11 small molecules, the gradients at In, Ga and Zn were on average 10 to 12% too small with the usual potentials, and 2 to 4% with semicore ones, which free the next s and p shells. With either they were about 4% too small at O, and 3% too large at H. In four cells of amorphous InGaZnO₄, semicore potentials raised In's by 10%, Ga's by 9% and Zn's by 4%. No value here is corrected for that. In five defects' cells with the usual potentials, a cutoff of 600 eV or four k-points moved an element's in r²SCAN by under 1% on average. No larger cell was tried, and no second code has repeated a film. Against seven measured couplings of Zn, Ga and O in crystalline oxides and hydroxides, r²SCAN's median miss was 20%, which misses our bar of 15%, LAK's 20% and HSE06's 18%. r²SCAN's were 20 to 26% too small at three Ga, 43% at the one Zn, and up to 17% too large at three O. With semicore potentials, which we tried afterwards, its median miss was 18%. We found none at In or H, or in a film."], "members": [{"member": "cell 3, site 81, Ga 58 (3 O and 1 H)", "note": "Its form leaves a lasting rearrangement of the film.", "r²SCAN": 13.2, "LAK": 13.1, "HSE06": 13.7}, {"member": "cell 4, site 80, Ga 65 (3 O and 1 H)", "r²SCAN": 22.4, "LAK": 22.6, "HSE06": 23.8}, {"member": "cell 5, site 160, Ga 64 (4 O and 1 H)", "note": "Its form leaves a lasting rearrangement of the film.", "r²SCAN": 23.4, "LAK": 23.4, "HSE06": 24.7}, {"member": "cell 7, site 164, Ga 62 (3 O and 1 H)", "r²SCAN": 20.5, "LAK": 20.5, "HSE06": 21.0}, {"member": "cell 8, site 99, Ga 62 (3 O and 1 H)", "r²SCAN": 17.3, "LAK": 17.5, "HSE06": 18.2}], "agreement": {"margin": 0.2, "all methods": {"on_each_member's_sign": {"agree": 5, "disagree": 0}, "on_each_pair's_order": {"agree": 10, "disagree": 0}}, "LAK against r²SCAN": {"on_each_member's_sign": {"agree": 5, "disagree": 0}, "on_each_pair's_order": {"agree": 10, "disagree": 0}, "mean_difference": 0.06, "mean_absolute_difference_as_percent_of_the_mean_size": 0.5, "mean_absolute_difference_in_changes_between_members_as_percent_of_their_mean_size": 3.1}, "HSE06 against r²SCAN": {"on_each_member's_sign": {"agree": 5, "disagree": 0}, "on_each_pair's_order": {"agree": 10, "disagree": 0}, "mean_difference": 0.92, "mean_absolute_difference_as_percent_of_the_mean_size": 4.8, "mean_absolute_difference_in_changes_between_members_as_percent_of_their_mean_size": 10.2}}}]}